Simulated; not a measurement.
{"formula": "SrCaB5O9Cl·H2O", "space_group": "P1", "property": "large polarons", "method": {"name": "r²SCAN, by Fröhlich's model and Feynman's solution of it, from the band masses, the Born charges and the vibrations at Γ", "program": "dft", "known_error": "In our tests on six simple semiconductors and halides, the electrons' coupling lay within 20% of the value that follows from measurements in five (listed by Devreese, arXiv:cond-mat/0004497) and was half of it in CuCl (whose measured phonon we took from memory), and holes, edges of d or f bands and compounds of Pb, Bi or Po weren't tested."}, "notes": ["Masses are in electron masses, at the polar phonons' energy from each band edge, and α is the Fröhlich coupling. The model leaves out short-range forces, which can trap a carrier whatever its α.", "Here k is in the reciprocal vectors of the cell that is given.", "The remaining notes are on the crystal's structure and ground state.", "The gap in r²SCAN is typically 20 to 30% too narrow, by our tests."], "caution": "Some of these results are doubtful; see the notes after them.", "structure": {"cell": {"a": 6.384, "b": 6.464, "c": 6.621, "alpha": 75.85, "beta": 60.99, "gamma": 60.75}, "sites": [["Sr", "1a", 0.0281, -0.0275, -0.0132], ["Ca", "1a", 0.8871, 0.4576, 0.4484], ["H", "1a", -0.1093, 0.5753, 0.9981], ["H", "1a", 0.1861, 0.4042, 0.9389], ["B", "1a", 0.3522, 0.9789, 0.3301], ["B", "1a", 0.3779, 0.5693, 0.439], ["B", "1a", 0.4911, 0.1296, 0.5397], ["B", "1a", 0.5918, 0.0258, 0.8785], ["B", "1a", 0.9554, 0.8992, 0.4814], ["O", "1a", 0.0365, 0.5427, 0.0333], ["O", "1a", 0.1063, 0.0323, 0.3193], ["O", "1a", 0.1312, 0.6404, 0.4551], ["O", "1a", 0.2855, 0.1394, 0.497], ["O", "1a", 0.3972, 0.109, 0.8036], ["O", "1a", 0.4733, 0.7298, 0.4053], ["O", "1a", 0.5402, 0.3427, 0.4697], ["O", "1a", 0.5494, 0.0113, 0.1018], ["O", "1a", 0.7475, 0.9305, 0.4293], ["O", "1a", 0.8524, 0.9661, 0.7203], ["Cl", "1a", 0.6253, 0.5113, 0.9138]], "relaxed_in": "r²SCAN", "starting_structure": "a calculated one from the Materials Project"}, "values": {"electron_frohlich_coupling": 3.82, "electron_polaron_binding_meV": 186, "electron_polaron_mass_m_e": 1.3, "hole_frohlich_coupling": 11.8, "hole_polaron_binding_meV": null, "hole_polaron_mass_m_e": null, "mean_longitudinal_polar_phonon_meV": 46}, "ground_state": {"method": "r²SCAN", "program": "dft", "energy_above_hull_meV_per_atom": 0, "magnetic_order": "none"}, "notes_on_the_results": {"notes": ["ε∞ is 2.76 and ε₀ is 10.6, and 1/ε∞ − 1/ε₀, as a mean over directions, is 0.261. The longitudinal polar modes that screen most lie between 9 and 171 meV. One mean stands for them only roughly.", "Electrons, at Γ: the conductivity mass is 0.55, and α uses ⟨√m⟩² = 0.55. Summed over the polar modes, α is 3.82, and with a mean phonon of 46 meV the length √(ħ/2mω) is 12.3 Å. The polaron is bound by 186 meV, and its mass is 1.3.", "Holes, at the zone-boundary point k = (0.5, 0.5, 0.5): the conductivity mass is 3.9, and α uses ⟨√m⟩² = 5.1. Summed over the polar modes, α is 11.82, and with a mean phonon of 45 meV the length √(ħ/2mω) is 4.1 Å. The polaron is bound by 798 meV, and its mass is 3900. With the band's anisotropy, the coupling is taken to add to the polaron's mass as α = 15.76 would in a round band. By direction and band, the masses run from about 1.6 to 16 or more, so one mass stands for them only roughly. The polaron's binding and mass count as no value, since so strongly coupled a carrier may well trap itself and hop, which a large polaron's model doesn't describe.", "The remaining notes are on the crystal's structure and ground state.", "The crystal's relaxation moved far from the starting structure."]}, "run_times": {"this_property": ["r²SCAN DFPT Γ-point phonons, permittivity and Born charges with their ground state (20 atoms, 4×4×4 k-mesh, further k-points of its own for the field's response): 59 s on 16 vCPUs (AMD EPYC).", "r²SCAN single point with band energies, 2 runs (20 atoms, 4×4×4 k-mesh, bands at 189 k-points): 16 to 19 s each on 16 vCPUs (AMD EPYC).", "Together these used 25 vCPU-minutes."]}}